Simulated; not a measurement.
{"film": "amorphous Sc₂O₃", "guest": "Cu", "charge": "+1", "method": "Plane-wave PAW DFT in our DFT code, at Γ, in fixed periodic cells with one added atom of the guest. Many starts were proposed by a learned potential, and r²SCAN found every structure here, with a cutoff of 330 eV, coarse grids and a held total spin. Energies are single points at those structures, with a free spin and the program's search for lower electronic states, in r²SCAN, r²SCAN+rVV10 and PBEsol at 570 eV, and in HSE06 and DD-PBE0 at 510 eV. (The cutoffs are smooth, and the program's warnings quote their upper ends, 10% higher.) Another method may prefer another site, spin or path than r²SCAN's. DD-PBE0 is PBE0 with 1/ε∞ of exact exchange, here 0.23. A full shell with a wide gap was tested for a magnetic state only in r²SCAN. There is no spin–orbit coupling, and no thermal or zero-point term. A cell's highest filled and lowest empty Kohn–Sham levels are given where they lie at the guest, shifted for its images, which can put them outside the gap.", "cells": "The film is modelled by 6 periodic cells, with no surface, which were chosen from 11 for a low energy and a wide gap. First the learned potential PET-MAD-S 1.6 quenched them from the melt at a median rate of about 300 K/ps, with springs to keep hot anions from pairing. r²SCAN, in an earlier build of our DFT code, then aged each by keeping whichever of over 100 local disturbances lowered it, and r²SCAN+rVV10 relaxed it to zero stress. This record uses 2 of them.", "check_against_measurements": "This film and charge haven't been checked. In the method's main check, which it missed, singly charged ions' barriers in SiO₂ and As₂Se₃ were about a quarter too low. Six looser comparisons were from 56% too low to 31% too high, and four disputed or doubtful measurements were missed by factors of 2 to 9.", "known_errors": "Cells' barriers scatter by a median 21% of their mean. A missed chain leaves a barrier too high, and a missed site too low. Searched twice as hard from another seed, 11 barriers under 2.8 eV moved by a mean of 7% (37% at worst). Higher ones are usually too high: 11 moved by a mean of 12% (39% at worst), mostly downwards. The RPA, at r²SCAN's structures, differed from 113 full shells' barriers by a mean of 4%, and VASP's r²SCAN from 14 barriers by 1%. In cells four times as large, 9 barriers at charge +1 moved by a mean of 1.4%, and 3 other saddles weren't found again. Real films have rarer and deeper traps, and other defects, than a few small cells do.", "film_alone": {"atoms_in_a_cell": {"O": 63, "Sc": 42}, "density_g_per_cm3": 3.88, "r²SCAN_permittivity_at_Γ_as_a_median_of_three_cells": {"static": 20.17, "optical": 4.29}, "gap_at_Γ_eV": {"r²SCAN": 4.35, "r²SCAN+rVV10": 4.34, "PBEsol": 3.83, "HSE06": 5.58, "DD-PBE0": 6.14}}, "definitions": "A cell's barrier is the highest top on the lowest chain of hops found that takes the guest from its lowest site to a site at least 10 Å away, and counts from the lowest site. The search, in r²SCAN, pulled the guest from the low sites in many directions, ran elastic bands between some of them, converged the saddles that mattered, and relaxed to both sides of each. The other methods were run only at the first site and r²SCAN's one or two highest tops, so they can miss their own highest. It's that atom's own barrier, with no field and no other defect. The charge is the whole cell's, and the barrier has no correction for its images. The film's strain energy is that of its atoms as they stand, with the guest taken away, over the untouched film. Its lasting change compares the last site with the first, each emptied and relaxed. Two of the film's atoms count as bonded up to 0.33 Å over their covalent radii's sum, unless both are Si, Ge, B or P and they share two or more N, O or C neighbours. A bond is listed as broken or made only if their distance also changes by over 0.5 Å, and a metal's contacts with metals, Si or Ge aren't listed.", "this_charge's_mean_energy_over_the_stablest_at_mid-gap_eV": {"r²SCAN": 0.0, "HSE06": 0.0}, "mean_barrier_eV": {"r²SCAN": 1.49, "r²SCAN+rVV10": 1.51, "PBEsol": 1.29, "HSE06": 1.47, "DD-PBE0": 1.49}, "methods_spread_percent_of_r²SCAN's": 15, "methods_agree_on_the_cells'_order": true, "rates": {"about": "log₁₀ of the rate a second of such a move, from each method's mean barrier, with an assumed prefactor of 10¹³ a second, no field, and the film and the charge unchanged. An error of 0.2 eV is 1.5 powers of ten at 400 °C.", "100 °C": {"r²SCAN": -7.1, "r²SCAN+rVV10": -7.4, "PBEsol": -4.4, "HSE06": -6.9, "DD-PBE0": -7.1, "r²SCAN's_slowest_and_fastest_cells": [-7.3, -6.9]}, "400 °C": {"r²SCAN": 1.8, "r²SCAN+rVV10": 1.7, "PBEsol": 3.3, "HSE06": 2.0, "DD-PBE0": 1.8, "r²SCAN's_slowest_and_fastest_cells": [1.7, 2.0]}}, "by_cell": {"cell 1": {"search": "315 pulls and 24 bands met 64 sites and 22 converged saddles, in 9,033 force calls, of which the last 3,807 gained little or nothing.", "barrier_eV": {"r²SCAN": 1.48, "r²SCAN+rVV10": 1.51, "PBEsol": 1.16, "HSE06": 1.45, "DD-PBE0": 1.47, "RPA on r²SCAN's orbitals, at Γ only, with a screening cutoff of 400 eV": 1.59}, "r²SCAN": {"lowest_site": {"film's_bonds_changed": "none", "neighbours_Å": "O 1.81, O 1.82, Sc 3.25", "guest's_Bader_charge_e": 0.62, "cell's_moment_μB": 0, "highest_filled_level": {"over_the_film's_valence_edge_eV": 0.73, "share_on_the_guest": 0.67}, "film's_strain_energy_eV": 0.77, "atoms_within_3.6_Å_of_the_guest_xyz": "O 0.09 0.62 1.69; O -0.14 -0.25 -1.79; O 2.35 -1.14 0.20; Sc -1.18 1.62 -1.80; Sc 1.29 -1.91 -1.48; O -0.29 -2.77 -0.32; O -1.49 2.52 0.06; Sc 2.10 -0.28 2.05; O 0.83 2.25 -1.82; Sc -1.25 -0.47 2.77; O -2.82 -0.95 0.93; O 2.77 1.37 0.83; Sc -0.01 2.63 1.83; Sc -2.95 1.20 0.64; O -2.96 0.62 -1.32; O 0.77 -1.49 3.07"}, "highest_top": {"distance_from_the_lowest_site_Å": 2.7, "film's_bonds_changed_since_then": {"broken": {"Sc–O": 2}, "made": {"Sc–O": 3}}, "neighbours_Å": "O 1.87, O 1.90, O 1.94, O 2.26, Sc 2.45, Sc 2.53", "guest's_Bader_charge_e": 0.63, "cell's_moment_μB": 0, "highest_filled_level": {"over_the_film's_valence_edge_eV": 1.34, "share_on_the_guest": 0.62}, "film's_strain_energy_eV": 1.77, "atoms_within_3.6_Å_of_the_guest_xyz": "O 1.43 -1.13 0.42; O 0.10 1.75 0.73; O -0.79 0.60 -1.67; O -1.81 -0.90 1.01; Sc -1.99 -0.92 -1.08; Sc 2.27 0.78 0.80; Sc 0.02 -2.35 1.21; Sc -0.70 2.64 -0.95; O 1.56 0.52 2.76; Sc 0.03 -0.35 -3.26; O -1.64 -2.95 -0.59; Sc 0.39 2.21 2.64; O 2.62 2.31 -0.57; O -0.24 -1.82 3.03"}, "hops": [{"top_eV": 1.48, "neighbours_at_the_top_Å": "O 1.87, O 1.90, O 1.94, O 2.26, Sc 2.45, Sc 2.53", "next_site_eV": 0.81, "neighbours_there_Å": "O 1.78, O 1.80", "guest_moves_Å": 3.9, "film's_largest_move_Å": 0.9, "lesser_sites_passed": 1}, {"top_eV": 1.32, "neighbours_at_the_top_Å": "O 1.81, O 1.90, O 2.32, Sc 2.43", "next_site_eV": 0.26, "neighbours_there_Å": "O 1.84, O 1.85, O 2.22, O 2.55", "guest_moves_Å": 2.3, "film's_largest_move_Å": 0.7}, {"top_eV": 1.23, "neighbours_at_the_top_Å": "O 1.95, O 1.98, O 2.07, O 2.09, Sc 2.59, Sc 2.73", "next_site_eV": 0.8, "neighbours_there_Å": "O 1.96, O 1.99, O 2.04, O 2.27", "guest_moves_Å": 3.1, "film's_largest_move_Å": 1.1, "lesser_sites_passed": 2}, {"top_eV": 1.15, "neighbours_at_the_top_Å": "O 1.83, O 1.97, O 2.38, O 2.39, Sc 2.50, Sc 2.87", "next_site_eV": 0.67, "neighbours_there_Å": "O 1.80, O 1.82, O 2.11, Sc 2.60", "guest_moves_Å": 2.5, "film's_largest_move_Å": 0.4}, {"top_eV": 1.03, "neighbours_at_the_top_Å": "O 1.91, O 1.98, O 2.04, O 2.39, Sc 2.52", "next_site_eV": 0.35, "neighbours_there_Å": "O 1.91, O 1.96, O 2.07, O 2.48, Sc 2.80", "guest_moves_Å": 1.9, "film's_largest_move_Å": 0.7}], "film's_bonds_changed_at_the_end": {"broken": {"Sc–O": 11}, "made": {"Sc–O": 8}}, "lasting_change_in_the_film_eV": 0.36}}, "cell 2": {"search": "274 pulls and 17 bands met 56 sites and 5 converged saddles, in 4,869 force calls, of which the last 3,685 gained little or nothing.", "barrier_eV": {"r²SCAN": 1.5, "r²SCAN+rVV10": 1.51, "PBEsol": 1.43, "HSE06": 1.5, "DD-PBE0": 1.5}, "r²SCAN": {"lowest_site": {"film's_bonds_changed": "none", "neighbours_Å": "O 1.80, O 1.85, O 2.33, O 2.53, Sc 2.60", "guest's_Bader_charge_e": 0.58, "cell's_moment_μB": 0, "highest_filled_level": {"over_the_film's_valence_edge_eV": 0.68, "share_on_the_guest": 0.6}, "film's_strain_energy_eV": 0.85, "atoms_within_3.6_Å_of_the_guest_xyz": "O -0.04 -0.11 -1.80; O -0.60 -0.19 1.74; O 2.13 -0.22 0.91; O -0.01 2.39 0.83; Sc 1.08 1.17 2.05; Sc -1.99 -1.51 1.02; Sc -1.88 0.87 -1.99; Sc -0.72 -2.10 -1.91; O -2.96 -0.56 -0.55; O 0.89 -2.87 -0.88; Sc 2.26 -2.13 0.50; Sc 1.25 1.38 -2.61; O 2.92 0.48 -1.77; O -2.64 2.14 -0.60; O -0.54 2.39 -2.64"}, "highest_top": {"distance_from_the_lowest_site_Å": 10.0, "film's_bonds_changed_since_then": "none", "neighbours_Å": "O 1.86, O 2.02, O 2.14, O 2.36, Sc 2.43", "guest's_Bader_charge_e": 0.63, "cell's_moment_μB": 0, "highest_filled_level": {"over_the_film's_valence_edge_eV": 0.72, "share_on_the_guest": 0.67}, "film's_strain_energy_eV": 1.24, "atoms_within_3.6_Å_of_the_guest_xyz": "O -1.23 1.26 0.59; O 1.76 1.00 0.00; O 0.68 -1.77 0.99; O 0.60 -1.42 -1.78; Sc 2.21 -0.85 -0.57; Sc -2.53 -0.21 0.01; Sc 0.58 2.49 0.94; O -0.51 1.22 -2.55; Sc -0.31 -2.91 -0.51; O -2.01 -1.90 -1.18; O -2.19 -1.60 1.50; Sc -1.04 -0.71 -2.87; Sc -0.49 -1.58 2.68"}, "hops": [{"top_eV": 1.17, "neighbours_at_the_top_Å": "O 1.94, O 1.95, O 2.48, Sc 2.56", "next_site_eV": 0.76, "neighbours_there_Å": "O 1.85, O 1.87, O 2.20, O 2.41, Sc 2.60, Sc 2.74, Sc 3.11", "guest_moves_Å": 4.7, "film's_largest_move_Å": 0.3, "lesser_sites_passed": 1}, {"top_eV": 1.27, "neighbours_at_the_top_Å": "O 1.89, O 1.97, O 2.01, O 2.19, Sc 2.43, Sc 2.56", "next_site_eV": 0.36, "neighbours_there_Å": "O 1.93, O 1.96, O 2.24, O 2.38", "guest_moves_Å": 3.8, "film's_largest_move_Å": 0.3, "lesser_sites_passed": 2}, {"top_eV": 1.5, "neighbours_at_the_top_Å": "O 1.86, O 2.02, O 2.14, O 2.36, Sc 2.43", "next_site_eV": 0.0, "neighbours_there_Å": "O 1.80, O 1.85, O 2.33, O 2.53, Sc 2.60", "guest_moves_Å": 3.8, "film's_largest_move_Å": 0.3, "lesser_sites_passed": 1}], "film's_bonds_changed_at_the_end": "none", "lasting_change_in_the_film_eV": 0.0}}}, "run_times": ["further relaxations at one charge, in r²SCAN at the searches' cutoff, in our DFT code, 2 runs (106 atoms): 499 to 772 s each on 16 vCPUs (AMD EPYC, Intel Xeon 6975P-C).", "a stretch of the search for hops, in r²SCAN at the searches' cutoff, in our DFT code, 2 runs (106 atoms): 7,315 to 7,386 s each on 16 vCPUs (Intel Xeon).", "a stretch of the search for hops, in r²SCAN at the searches' cutoff, in our DFT code, 2 runs (106 atoms): 256 to 633 s each on one H100.", "bands that could complete a lower chain, in r²SCAN at the searches' cutoff, in our DFT code, 2 runs (106 atoms): 32 to 36 s each on one H100.", "single points in r²SCAN, with the search for lower states, in our DFT code, 6 runs (105 to 106 atoms): 99 to 976 s each on 8 vCPUs (AMD EPYC, Intel Xeon).", "single points in r²SCAN, then r²SCAN+rVV10, then PBEsol, with the search for lower states, in our DFT code, 5 runs (106 atoms): 117 to 429 s each on 8 vCPUs (AMD EPYC, Intel Xeon).", "single points in HSE06, then DD-PBE0, with the search for lower states, in our DFT code, 5 runs (106 atoms): 206 to 554 s each on 16 vCPUs (AMD EPYC, Intel Xeon).", "relaxations of the film with the guest taken out, in r²SCAN at the searches' cutoff, in our DFT code, 2 runs (105 atoms): 191 to 633 s each on 4 vCPUs (Intel Xeon).", "single point with r²SCAN, then the RPA, in our DFT code, 3 runs (106 atoms): 38 to 40 s each on one H100."]}